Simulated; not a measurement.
{"formula": "Ca2MnSbO6", "space_group": "P-1", "property": "dielectric response", "method": {"name": "r²SCAN+U (U = 1.7 eV on Mn) finite displacements for the vibrations and the Born charges, by forces and Berry phases, and HSE06 perturbation theory for the electronic permittivity, at 0 K, in its magnetic order", "program": "dft", "known_error": "In our tests of this method on magnetic insulators in which HSE06 gave a value, most of them with a U, the electronic permittivity was typically 5% from the measured one (12 crystals, whose mean errors reached 10%), and the static one typically 7% (15, many measured at room temperature, whose mean errors reached 21%)."}, "notes": ["Perturbation theory here doesn't take r²SCAN with spin, so the electronic permittivity is HSE06's, on the same structure.", "The indices and the reflectance, at normal incidence, hold well below the gap and above the vibrations, and the polarisability is by Clausius and Mossotti's relation. A single permittivity is a mean over directions, and the single index and the reflectance follow from the mean electronic permittivity. The principal indices are listed lowest first, and the birefringence is their spread.", "Tensors have x along a and y in the plane of a and b, and a Born tensor is that of the atom at its site's listed position, with a row for each direction of the field. An element's sites are numbered in the structure's order.", "The listed frequencies are harmonic, at Γ and transverse, with each degenerate set given once. Stability away from Γ wasn't calculated.", "The values leave out spin–orbit coupling.", "The remaining notes are on the crystal's structure and ground state.", "In our tests on oxides, the gap in r²SCAN with a U missed measured ones by 0.5 eV on average, and was about as often too wide as too narrow.", "r²SCAN+U can choose the wrong magnetic order, or give one to a crystal that really has none.", "With a U, an order of the d orbitals can distort a crystal far more than it really does."], "caution": "Some of these results are doubtful; see the notes after them.", "values": {"static_permittivity": 15.9, "electronic_permittivity": 4.17, "ionic_permittivity": 11.8, "refractive_index": 2.04, "principal_refractive_indices": [1.976, 2.071, 2.076], "birefringence": 0.1, "reflectance_below_the_gap": 0.117, "electronic_polarisability_Å3_per_formula_unit": 14.4, "static_permittivity_tensor": [[15.0, 0.2, 0.4], [0.2, 14.9, 0.4], [0.4, 0.4, 17.9]], "electronic_permittivity_tensor": [[4.08, -0.19, -0.06], [-0.19, 4.15, -0.06], [-0.06, -0.06, 4.27]], "born_charges_e": [{"site": "Ca1", "mean": 2.44, "tensor": [[2.45, -0.11, -0.02], [-0.18, 2.47, -0.06], [-0.04, -0.09, 2.41]]}, {"site": "Ca2", "mean": 2.45, "tensor": [[2.52, 0.14, -0.05], [0.22, 2.43, -0.05], [-0.04, 0.05, 2.39]]}, {"site": "Mn1", "mean": 3.49, "tensor": [[3.57, -0.22, 0.24], [-0.65, 3.13, -0.34], [-0.52, -0.23, 3.77]]}, {"site": "Mn2", "mean": 3.51, "tensor": [[3.03, -0.64, 0.25], [-0.27, 3.7, -0.17], [-0.54, 0.17, 3.81]]}, {"site": "Sb1", "mean": 5.18, "tensor": [[4.98, -0.3, -0.58], [-1.07, 4.94, 0.29], [0.76, 0.23, 5.61]]}, {"site": "Sb2", "mean": 5.2, "tensor": [[4.72, -1.11, -0.61], [-0.27, 5.22, 0.23], [0.67, -0.38, 5.66]]}, {"site": "O1", "mean": -2.3, "tensor": [[-1.75, 0, 0.05], [0.08, -1.6, -0.06], [0.06, -0.04, -3.56]]}, {"site": "O2", "mean": -2.19, "tensor": [[-2.19, -0.44, 0.23], [-0.25, -2.44, 0.16], [0, 0.11, -1.94]]}, {"site": "O3", "mean": -2.17, "tensor": [[-2.36, -0.23, 0.14], [-0.42, -2.21, 0.03], [-0.06, -0.01, -1.93]]}, {"site": "O4", "mean": -2.31, "tensor": [[-2.56, 0.92, -0.04], [0.97, -2.78, -0.05], [-0.09, -0.01, -1.6]]}, {"site": "O5", "mean": -2.3, "tensor": [[-2.48, 0.91, -0.05], [0.91, -2.83, 0.17], [-0.1, 0.15, -1.59]]}, {"site": "O6", "mean": -2.3, "tensor": [[-1.78, -0.06, 0.1], [-0.19, -1.53, -0.15], [0.08, -0.06, -3.61]]}], "infrared_active_frequencies_cm-1": [108, 124, 142, 159, 173, 179, 185, 212, 223, 228, 246, 263, 269, 284, 291, 299, 323, 326, 330, 339, 353, 381, 407, 416, 429, 455, 502, 604, 607, 615, 628, 633, 637], "permittivity_that_each_adds": [0.6, 0.44, 0.18, 0.15, 0.71, 0.1, 1.15, 0.7, 0.05, 0.99, 0.17, 0.23, 0.33, 0.21, 0.77, 0.67, 0.23, 0.11, 0.07, 1.09, 0.52, 0.2, 0.3, 0.54, 0.1, 0.06, 0.05, 0.03, 0.01, 0.39, 0.41, 0.21, 0.01], "other_optical_frequencies_cm-1": [148, 172, 179, 184, 215, 221, 225, 243, 261, 280, 308, 332, 351, 385, 427, 434, 452, 468, 511, 531, 549, 700, 708, 732], "highest_polar_longitudinal_frequency_cm-1": 771}, "structure": {"cell": {"a": 5.502, "b": 5.645, "c": 7.571, "alpha": 89.55, "beta": 89.61, "gamma": 85.87}, "sites": [["Ca", "2i", 0.0019, 0.5518, 0.2499], ["Ca", "2i", 0.484, 0.0515, 0.2489], ["Mn", "1a", 0, 0, 0], ["Mn", "1h", 0.5, 0.5, 0.5], ["Sb", "1b", 0, 0, 0.5], ["Sb", "1e", 0.5, 0.5, 0], ["O", "2i", 0.0932, 0.0289, 0.7539], ["O", "2i", 0.1835, 0.2775, 0.451], ["O", "2i", 0.2188, 0.3148, 0.0437], ["O", "2i", 0.2967, 0.8024, 0.0467], ["O", "2i", 0.3032, 0.7926, 0.4496], ["O", "2i", 0.4086, 0.5342, 0.7453]], "relaxed_in": "r²SCAN+U (U = 1.7 eV on Mn)", "starting_structure": "a calculated one from the Alexandria database"}, "ground_state": {"method": "r²SCAN+U", "program": "dft", "energy_above_hull_meV_per_atom": 1, "magnetic_order": "ferromagnetic", "kind_of_order_is_decided_in_this_method": false}, "notes_on_the_results": {"notes": ["Of the 11.8 that the ions add to the mean permittivity, 1.15 comes from the vibration at 185 cm⁻¹ (kinetic energy 51% Ca, 23% Sb, 15% O and 11% Mn), 1.09 from that at 339 cm⁻¹ (60% O, 21% Sb and 12% Mn) and 0.99 from that at 228 cm⁻¹ (38% Ca, 25% Mn, 22% O and 15% Sb). The lowest vibration that adds 0.1 or more is at 108 cm⁻¹ (42% Sb, 29% O and 27% Ca), and adds 0.60. The polar vibrations' mean frequency, weighted by what each adds and taken over inverse squares, is 217 cm⁻¹.", "The lowest optical vibration's kinetic energy is 42% Sb, 29% O and 27% Ca, and the highest one's 100% O.", "Where the gap without exact exchange is narrow or closed, as it is here, HSE06's electronic permittivity can be far off.", "The structure's symmetry forbids piezoelectricity.", "For comparison, the crystal was relaxed again and calculated wholly in PBEsol, with a U of 3.9 eV on Mn. Its volume there is 0.2% smaller. Its gap on the k-mesh is then 1.07 eV. That gives a mean electronic permittivity of 5.14 and a static one of 17.8, with the lowest vibration at 99 cm⁻¹. That relaxation, and any run in PBEsol with phonons or Berry phases, count in this record's times, but not in its values.", "The remaining notes are on the crystal's structure and ground state.", "The crystal's relaxation began in space group P2_1/c with 20 atoms in the primitive cell, and didn't keep that symmetry.", "The magnetic order is undecided, since an order that lay near or below parallel spins in rougher runs has no final run on this structure.", "The gap depends on the magnetic order: on the k-points of the final runs in r²SCAN+U, an order with opposed spins at +1.0 meV per Mn has a gap about 0.5 eV wider than the given order's."]}, "run_times": {"this_property": ["r²SCAN+U finite-difference Γ-point phonons with their ground state (20 atoms, 96 k-points, spin-polarised): 23 min on 16 vCPUs (Intel Xeon).", "r²SCAN+U single point with Berry-phase polarisation, 61 runs (20 atoms, 245 k-points, spin-polarised): 40 s to 1.9 min each on 16 vCPUs, summing to 77 min.", "HSE06 single point (20 atoms, 36 k-points, spin-polarised): 6.3 min on 16 vCPUs (Intel Xeon).", "HSE06 DFPT permittivity and Born charges with their ground state (20 atoms, 36 k-points, further k-points of its own for the field's response, spin-polarised): 13 min on 32 vCPUs (Intel Xeon).", "PBEsol+U single point, 4 runs (spin-polarised): from 9 s (40 atoms, 3×3×3 k-mesh) to 36 s (40 atoms, 90 k-points) on 16 vCPUs, summing to 76 s.", "PBEsol+U search for the lowest filling of the orbitals (40 atoms, 8 k-points, spin-polarised, light settings): 2.0 min on 4 vCPUs (Intel Xeon).", "PBEsol+U relaxation (40 atoms, 3×3×3 k-mesh, spin-polarised, 6 steps): 71 s on 16 vCPUs (Intel Xeon).", "PBEsol+U single point with band energies, 2 runs (20 atoms, 168 k-points, spin-polarised): 22 s (bands at 156 k-points) and 23 s (bands at 22 k-points) on 16 vCPUs.", "PBEsol+U DFPT Γ-point phonons, permittivity and Born charges with their ground state (20 atoms, 96 k-points, further k-points of its own for the field's response, spin-polarised): 6.0 min on 16 vCPUs (Intel Xeon).", "Together these used 38 vCPU-hours."]}}